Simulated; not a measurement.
{"formula": "CdBi2", "space_group": "C2/m", "property": "orbital make-up of the electronic states", "method": {"name": "r²SCAN+rVV10, with Löwdin's projections of the states", "program": "our DFT code", "known_error": "In our tests on 61 crystals, our DFT code and VASP agreed within 0.05 eV on a centre and 1 point on a share nine times in ten, but another choice of orbitals often changes a share by 10 to 60% of itself, and typically moves a centre by 0.1 eV, or by 0.3 for an early metal's d and 0.7 for a metal's p."}, "notes": ["Our DFT code projects the states on free atoms' orbitals, made orthogonal by Löwdin's method, and our own script averages over energy, so counts and shares are approximate.", "A shell's centre is the mean energy of the middle 80% of its filled states, over all its element's atoms, and its marks are the means around their 10% and 90% points. Its count includes its share of the bonds, so a formally empty shell has one too.", "In our tests against measurement (in arXiv:1505.05245 and arXiv:2007.11150), r²SCAN put the d states of Zn and Cd 1.6 to 3.2 eV too high.", "Energies are from the Fermi level, and states are counted down to −17 eV. A shell may have gaps between its marks, so its centre is a mean and needn't be a level. Weight in a distant band can pull a mark far out, and the centre too.", "Densities of states are of both spins, and are converged to about 5%, except beside narrow peaks and in dips. Those at the Fermi level are averaged over about 0.1 eV, so beside a steep edge they take in its tail.", "The rest of the states lies in shells that aren't named, such as most elements' outer s, or in no orbital, as between the atoms. Most metals' empty p shells aren't projected on, so their neighbours' counts and shares take in part of that weight.", "These states are calculated without spin–orbit coupling, which would split Bi 6p."], "structure": {"cell": {"a": 13.279, "b": 4.328, "c": 6.3, "beta": 99.33}, "sites": [["Cd", "4i", 0.1917, 0, 0.3386], ["Bi", "4i", 0.1595, 0, 0.8184], ["Bi", "4i", 0.4841, 0, 0.7495]], "relaxed_in": "r²SCAN+rVV10", "starting_structure": "a calculated one from the Open Quantum Materials Database"}, "values": {"filled_shells": {"Cd 4d": {"electrons_per_atom": 10.0, "centre_eV": -9.17, "lower_mark_eV": -9.5, "upper_mark_eV": -8.9}, "Bi 6s": {"electrons_per_atom": 1.9, "centre_eV": -10.95, "lower_mark_eV": -12.6, "upper_mark_eV": -6.3}, "Bi 6p": {"electrons_per_atom": 3.4, "centre_eV": -2.68, "lower_mark_eV": -6.6, "upper_mark_eV": -0.6}}, "states_at_the_fermi_level_per_eV_per_atom": 0.49, "mean_states_per_eV_per_atom_in_ranges_from_the_fermi_level": {"−1.5 to 0 eV": 0.5, "−0.3 to 0 eV": 0.49, "0 to 0.3 eV": 0.45, "0 to 1.5 eV": 0.47}, "shares_at_the_fermi_level_percent": {"Bi 6p": 74, "Bi 6s": 4, "Cd 4d": 1, "the rest": 21}, "states_at_the_fermi_level_per_eV_per_atom_of_its_element": {"Cd 4d": 0.009, "Bi 6s": 0.03, "Bi 6p": 0.55}}, "ground_state": {"method": "r²SCAN+rVV10", "program": "our DFT code", "energy_above_hull_meV_per_atom": 91, "magnetic_order": "none"}, "notes_on_the_results": {"notes": ["Within 1.5 eV of the Fermi level the density of states, per eV and atom and averaged over about 0.1 eV, is highest (0.56) at −1.35 eV. Within 1.5 eV of the Fermi level it is lowest (0.40) at +0.35 eV.", "The remaining notes are on the crystal's structure and ground state.", "Another structure of this formula, one built by analogy with a form of CdAs₂, in space group I4_122, lies 24 meV per atom below the crystal.", "Spin–orbit coupling takes the ground state's density of states at the Fermi level from 0.49 to 0.61 per eV per atom."]}, "run_times": {"this_property": ["Our DFT code, r²SCAN+rVV10 single point with density of states (6 atoms, 486 k-points, 2,816-point k-mesh for the density of states): 48 s on 16 vCPUs (AMD EPYC)."]}}